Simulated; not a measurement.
{"formula": "Ca2Pd3Ge2", "space_group": "C2/m", "property": "relaxed structure and formation energy", "method": {"name": "r²SCAN", "program": "dft", "known_error": "On alloys and other crystals with few anions or none in our tests, it missed measured formation enthalpies by 0.05 eV per atom and volumes by 1.5% on average. Its competing phases and elements may have used any of our builds. Put on one zero, their energies agreed within 0.13 meV per atom in nine of ten, but about one magnetic run in fifty ended in another state."}, "notes": ["A learned potential took the relaxation's first steps, and DFT finished it. No distortion of lower symmetry was looked for, except any that an order of spins or orbitals brings, so the crystal may be unstable against one.", "The hull is built from a list of measured and predicted phases of these elements, in the same method. Most of those were relaxed by a learned potential and then loosely by DFT, which in a few left the potential's cell as it was.", "In our tests the cohesive energies of 22 transition metals missed by 0.4 eV per atom on average, and a compound carries its elements' errors in proportion.", "The states at the Fermi level are averaged over about 0.1 eV.", "A label such as Pd1 counts that element's sites, in the structure's order.", "The formation energy is relative to fcc Ca, fcc Pd (ferromagnetic in r²SCAN, unlike the real metal; the moments lower that metal by about 10 meV per Pd atom) and diamond Ge."], "values": {"formation_energy_eV_per_atom": -0.75, "energy_above_hull_meV_per_atom": 63, "cohesive_energy_eV_per_atom": 4.21, "band_gap_eV": 0.0, "states_at_fermi_level_per_eV_per_atom": 0.26, "unenhanced_sommerfeld_coefficient_mJ_per_K2_per_mol_of_atoms": 0.61, "density_g_per_cm3": 6.59, "volume_Å3_per_atom": 19.59, "magnetic_order": "none", "dimensions_of_bonding": 3, "is_polar": false, "nearest_neighbours_Å": {"Pd–Ge": 2.49, "Ca–Ge": 3.03}, "neighbours": {"Ca": "4 Ge (1 at 3.03, 2 at 3.05 and 1 at 3.14 Å), 8 Pd at 3.14 to 3.69 Å and 5 Ca (1 at 3.66, 2 at 3.87 and 2 at 3.92 Å)", "Pd1": "4 Ge at 2.64 Å, 2 Pd at 2.81 Å and 4 Ca at 3.20 Å", "Pd2": "3 Ge (2 at 2.49 and 1 at 2.58 Å), 3 Pd (1 at 2.81 and 2 at 2.93 Å) and 5 Ca (2 at 3.14, 2 at 3.28 and 1 at 3.32 Å)", "Ge": "5 Pd (2 at 2.49, 1 at 2.58 and 2 at 2.64 Å) and 4 Ca (1 at 3.03, 2 at 3.05 and 1 at 3.14 Å)"}, "shortest_distances_of_other_pairs_Å": {"Ge–Ge": 3.54}, "lowest_mixture_of_other_formulas": [{"formula": "CaPd2Ge", "space_group": "Pnma", "share_of_atoms": 0.5, "formation_energy_eV_per_atom": -0.793, "structure_is_from": "Alexandria"}, {"formula": "Ca5Pd6Ge6", "space_group": "Im-3m", "share_of_atoms": 0.304, "formation_energy_eV_per_atom": -0.825, "structure_is_from": "the Materials Project"}, {"formula": "Ca4Pd4Ge3", "space_group": "C2/c", "share_of_atoms": 0.196, "formation_energy_eV_per_atom": -0.847, "structure_is_by_analogy": true}], "energy_above_that_mixture_meV_per_atom": 63}, "structure": {"cell": {"a": 10.741, "b": 3.922, "c": 7.097, "beta": 113.45}, "sites": [["Ca", "4i", 0.3745, 0, 0.2345], ["Pd", "2a", 0, 0, 0], ["Pd", "4i", 0.1399, 0, 0.4287], ["Ge", "4i", 0.3465, 0, 0.7775]], "relaxed_in": "r²SCAN", "before_relaxation": {"source": "a calculated one from the Alexandria database", "space_group": "C2/m", "cell": {"a": 10.733, "b": 3.973, "c": 7.129, "beta": 113.55}, "sites": [["Ca", "4i", 0.373, 0, 0.2346], ["Pd", "2a", 0, 0, 0], ["Pd", "4i", 0.1366, 0, 0.4315], ["Ge", "4i", 0.3472, 0, 0.7769]]}}, "notes_on_the_results": {"notes": ["Another structure of this formula, one built by analogy with a form of Ca₂Ni₃Ge₂, in space group Pmma, lies 10 meV per atom above the crystal.", "No lower state came from starting with parallel spins.", "Its electrons could fill whole bands, but these overlap the next by at least 1.70 eV."]}, "run_times": {"relaxation_and_ground_state": ["The learned potential PET-MAD, first guess at the structure, which DFT may not use (7 atoms): 14 s on 4 vCPUs (AMD EPYC).", "r²SCAN single point, 4 runs (7 atoms): from 9 s (72 k-points, spin-polarised) to 18 s (240 k-points, spin-polarised, light settings) on 4 vCPUs (AMD EPYC), summing to 54 s.", "r²SCAN single point (7 atoms, 756 k-points): 8 s on 16 vCPUs (AMD EPYC).", "r²SCAN relaxation (7 atoms, 288 k-points, 6 steps): 10 s on 16 vCPUs (AMD EPYC).", "r²SCAN single point with band energies (7 atoms, 384 k-points, bands at 451 k-points): 23 s on 16 vCPUs (AMD EPYC).", "Together these used 15 vCPU-minutes."]}}